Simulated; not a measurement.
{"formula": "Bi2TiO5", "space_group": "Pnma", "property": "surface energy and band edges", "of": {"face": "(1 0 1)", "termination": "O, with Ti at 0.23 Å and 2 O at 0.61 Å beneath it as cut"}, "method": {"name": "r²SCAN on a slab, with HSE06 for the band edges that are marked so", "program": "dft", "known_error": "In our tests on ten faces, ionisation energies were on average 0.4 eV off in HSE06 and 0.8 in r²SCAN, and up to 1.1 and 1.7 too low (MgO), and seven faces' affinities 0.3 and 0.4 eV off on average, and up to 0.9 and 1.2; the surface energy is untested."}, "notes": ["The band edges are the crystal's own, and leave out the face's states in the gap.", "The slab is bare and stoichiometric. A learned potential (PET-OMat) chose its cut and starting positions, from which r²SCAN relaxed it, with its middle held. A reconstruction may have been missed.", "The remaining notes are on the crystal's structure and ground state.", "With spin–orbit coupling a gap in r²SCAN is usually too narrow, so it needn't be nearer the real one than the gap without."], "caution": "The crystal's structure or ground state is in some doubt; see the notes after the results.", "values": {"surface_energy_J_per_m2": 0.68, "ionisation_energy_eV": 5.69, "electron_affinity_eV": 2.79, "ionisation_energy_hse06_eV": 6.16, "electron_affinity_hse06_eV": 2.41, "gap_at_face_eV": 2.3, "filled_surface_states_above_valence_top_eV": 0.61, "tensile_surface_stress_averaged_over_directions_N_per_m": 1.8, "outer_atoms_move_out_from_slab_middle_A": {"O": -0.09}}, "structure": {"cell": {"a": 11.313, "b": 3.913, "c": 11.049}, "sites": [["Bi", "4c", 0.0807, 0.25, 0.2168], ["Bi", "4c", 0.1386, 0.25, 0.552], ["Ti", "4c", 0.2101, 0.25, 0.8639], ["O", "4c", 0.0107, 0.25, 0.3976], ["O", "4c", 0.0609, 0.25, 0.8159], ["O", "4c", 0.2546, 0.25, 0.0293], ["O", "4c", 0.2525, 0.25, 0.3725], ["O", "4c", 0.3134, 0.25, 0.7308]], "relaxed_in": "r²SCAN", "starting_structure": "a calculated one from the Alexandria database", "slab": {"atoms": 96, "thickness_A": 23.7, "surface_cell": {"a": 3.91, "b": 15.81, "gamma": 90.0}}}, "ground_state": {"method": "r²SCAN", "program": "dft", "energy_above_hull_meV_per_atom": 37, "magnetic_order": "none"}, "notes_on_the_results": {"notes": ["The cut breaks 3.2 Ti–O (1.77 Å) bonds per nm², besides 6.5 Bi–O (2.80 to 2.86 Å) contacts, for the two new faces together.", "The values leave out spin–orbit coupling, which takes the crystal's gap from 2.91 to 2.61 eV, and can move both band edges.", "Another cut of this face gives 0.5 J/m².", "The remaining notes are on the crystal's structure and ground state.", "Another structure of this formula, one from the Materials Project in space group Cmc2_1, lies 23 meV per atom below the crystal.", "The ground state's band edges weren't searched for again with spin–orbit coupling, so its gap with that may be too wide.", "Without spin–orbit coupling, a wide gap in r²SCAN of an oxide of Bi is typically within about 10% of the measured edge of absorption."]}, "run_times": {"this_property": ["The learned potential PET-OMat, first guess at the structure, which DFT may not use (32 atoms): 18 s on 4 vCPUs (AMD EPYC).", "The learned potential PET-OMat, screening and relaxations of candidate slabs, 3 runs (at most 128 atoms): from 87 s (1 face) to 16 min (13 faces) on 16 vCPUs (AMD EPYC), summing to 27 min.", "r²SCAN relaxation in a fixed cell, 8 runs (10 k-points, cell with vacuum): from 19 s (32 atoms, 8 steps) to 2.0 min (96 atoms, 12 steps) on 16 vCPUs (AMD EPYC), summing to 6.9 min.", "r²SCAN single point, 7 runs (32 atoms): from 23 s to 31 s (both of those: 36 k-points) on 4 vCPUs (AMD EPYC), summing to 3.1 min.", "r²SCAN single point, 8 runs (cell with vacuum): from 14 s (64 atoms, 4 k-points) to 73 s (96 atoms, 12 k-points) on 16 vCPUs (AMD EPYC), summing to 4.3 min.", "r²SCAN single point with band energies, 4 runs (12 k-points, bands at 21 k-points, cell with vacuum): from 49 s (64 atoms) to 1.9 min (96 atoms) on 16 vCPUs (AMD EPYC), summing to 5.2 min.", "r²SCAN single point with band energies (32 atoms, 24 k-points, bands at 1 k-point): 16 s on 4 vCPUs (AMD EPYC).", "HSE06 single point with band energies (32 atoms, 24 k-points, bands at 1 k-point): 36 s on 32 vCPUs (AMD EPYC).", "HSE06 single point, 4 runs (cell with vacuum): from 56 s (32 atoms, 8 k-points) to 1.8 min (64 atoms, 4 k-points) on 16 vCPUs (AMD EPYC), summing to 5.4 min.", "Together these used 13 vCPU-hours.", "These runs were for 4 cuts of its faces together."]}}